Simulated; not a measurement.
{"formula": "CsBS2", "space_group": "R-3c", "property": "refractive index and optical absorption", "method": {"name": "r²SCAN+rVV10 by independent particles, moved to HSE06's gap, without excitons, local fields, phonons or spin–orbit coupling", "program": "dft", "known_error": "In our tests on 54 crystals with direct gaps over 1.2 eV, it missed the refractive index measured below the gap by 3% on average, while Abbe numbers were about a quarter too high, and absorption near the edge was often only half the measured."}, "notes": ["Local fields, which are strong in a molecule or a molecular ion, would lower the index most along its bonds, and can halve the birefringence.", "The onsets share the error of HSE06's gap. In our tests on 150 semiconductors to which it gave 1 to 4 eV, HSE06 missed the measured gap by 0.3 eV on average, and was up to about 1 eV too narrow in ionic ones.", "The remaining notes are on the crystal's structure and ground state.", "The gap in r²SCAN+rVV10 is typically 20 to 30% too narrow, by our tests."], "structure": {"cell": {"a": 16.384, "c": 9.229}, "sites": [["Cs", "18e", 0.4432, 0, 0.25], ["B", "18e", 0.1099, 0, 0.25], ["S", "18e", 0.2182, 0, 0.25], ["S", "18e", 0.8862, 0, 0.25]], "relaxed_in": "r²SCAN+rVV10", "starting_structure": "a guess, made by putting other elements into another crystal's structure, and relaxing or resizing it with learned potentials"}, "values": {"refractive_index_at_long_wavelengths": 1.89, "electronic_permittivity": 3.59, "refractive_index_at_589_nm": 1.96, "refractive_index_at_589_nm_by_polarisation": {"across c": 2.07, "along c": 1.72}, "birefringence_at_long_wavelengths": 0.296, "birefringence_at_589_nm": 0.347, "abbe_number": 19, "onset_of_direct_absorption_at_1_per_μm_eV": 4.1, "onset_above_band_gap_eV": 0.24, "onset_of_direct_absorption_at_10_per_μm_eV": 4.42, "direct_absorption_at_589_nm_per_μm": 0, "efficiency_of_an_ideal_solar_cell_0.5_μm_thick_by_direct_absorption_percent": 0.0}, "ground_state": {"method": "r²SCAN+rVV10", "program": "dft", "energy_above_hull_meV_per_atom": 0, "magnetic_order": "none"}, "notes_on_the_results": {"notes": ["Every transition is moved up by 0.73 eV, which makes the least direct gap 3.85 eV, as in HSE06. That is also its band gap.", "The transition across r²SCAN+rVV10's least direct gap, at Γ, is weak: its Kane energy 2|p|²/m is 0.06 eV, as a mean over polarisations (0.09 across c and 0.00 along c). That is summed over the 2 transitions within about 0.03 eV of the lowest. The first transition at that point whose mean Kane energy is 1 eV or more lies 0.50 eV higher.", "The polarisations' onsets lie close together: their spread, from where one reaches 1 per μm to where all do, is 0.02 eV.", "Up to 11 eV, the mean ε₂, smoothed by 0.1 eV, has peaks of 6.1 at 4.8 eV, 2.9 at 6.5 eV, 4.0 at 7.7 eV and 4.9 at 9.0 eV."]}, "run_times": {"this_property": ["HSE06 single point with band energies (24 atoms, 2×2×2 k-mesh, bands at 1 k-point): 18 s on 16 vCPUs (AMD EPYC).", "r²SCAN+rVV10 single point with independent-particle optics (24 atoms, 3×3×3 k-mesh, 197 bands, k·p interpolation between the k-points): 64 s on 4 vCPUs (Intel Xeon).", "r²SCAN+rVV10 single point with independent-particle optics (24 atoms, 3×3×3 k-mesh, 1 k-point for the optics, 53 empty bands): 44 s on 4 vCPUs (AMD EPYC).", "Together these used 12 vCPU-minutes."]}}